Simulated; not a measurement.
{"formula": "Na3Tl3PuBr8", "space_group": "R-3m", "property": "relaxed structure and formation energy", "method": {"name": "r²SCAN+U (U = 1 eV on Pu)", "program": "dft", "known_error": "On 18 oxides and halides of Np and Pu in our tests, each left out of the fit of its elements' energies, it missed measured formation enthalpies by 0.04 eV per atom on average, but, partly against estimated enthalpies, it put some halides 0.05 to 0.27 too low."}, "notes": ["A learned potential took the relaxation's first steps, and DFT finished it. No distortion of lower symmetry was looked for, except any that an order of spins or orbitals brings, so the crystal may be unstable against one.", "The values with spin–orbit coupling rest on a further run, with no atom moved and the spins started along c. All the others leave it out.", "The hull is built from a list of measured and predicted phases of these elements, in the same method. Most of those were relaxed by a learned potential and then loosely by DFT, which in a few left the potential's cell as it was.", "The energies of the metals with a U, and of O₂, F₂ and Cl₂, each have a shift that is fitted to measured formation enthalpies.", "The density takes Pu's mass number as 244.", "A label such as Br1 counts that element's sites, in the structure's order.", "The formation energy is relative to bcc Na, hcp Tl, Pu's fitted energy and solid Br₂.", "Our list of phases has no other structure of this formula, so none was compared.", "The moments on plutonium are the spins alone, without the orbital moment, which opposes the spin and is usually as large or larger. The real moments on plutonium, and their order, may be quite different, or they may vanish. With five 5f electrons plutonium's real moment is about 1 μB at most, and with six it is zero, so a larger spin here doesn't mean a larger real moment.", "Plutonium has no stable isotope, so this crystal is radioactive.", "Its gap is called direct or indirect in the zone of the magnetic cell, which is twice as large as the crystal's primitive cell and folds its bands.", "The formation energy isn't corrected for spin–orbit coupling.", "In our tests on NpO₂ and PuO₂, the gap in r²SCAN+U was 0.9 to 1.4 eV too narrow (against the measured gaps in McCleskey et al., J. Appl. Phys. 113, 013515, 2013).", "With spin–orbit coupling a gap in r²SCAN+U is usually too narrow, so it needn't be nearer the real one than the gap without.", "r²SCAN+U can choose the wrong magnetic order, or give one to a crystal that really has none."], "caution": "Some of these results are doubtful; see the notes after them.", "structure": {"cell": {"a": 8.719, "c": 23.083}, "sites": [["Na", "9d", 0.5, 0, 0.5], ["Tl", "9e", 0.5, 0, 0], ["Pu", "3b", 0, 0, 0.5], ["Br", "6c", 0, 0, 0.2377], ["Br", "18h", 0.1674, 0.8326, 0.5717]], "relaxed_in": "r²SCAN+U (U = 1 eV on Pu)", "before_relaxation": {"source": "a calculated one from the Alexandria database", "space_group": "R-3m", "cell": {"a": 8.784, "c": 23.44}, "sites": [["Na", "9d", 0.5, 0, 0.5], ["Tl", "9e", 0.5, 0, 0], ["Pu", "3b", 0, 0, 0.5], ["Br", "6c", 0, 0, 0.2367], ["Br", "18h", 0.1645, 0.8355, 0.5705]]}}, "values": {"formation_energy_eV_per_atom": -1.476, "energy_above_hull_meV_per_atom": 64, "band_gap_eV": 0.15, "gap_is_direct": false, "least_direct_gap_eV": 0.21, "density_g_per_cm3": 5.13, "volume_Å3_per_atom": 33.77, "magnetic_order": "antiferromagnetic", "kind_of_order_is_decided_in_this_method": true, "net_moment_μB_per_formula_unit": 0.0, "band_gap_with_spin_orbit_eV": 0.0, "dimensions_of_bonding": 3, "is_polar": false, "nearest_neighbours_Å": {"Na–Br": 3.0, "Pu–Br": 3.02, "Tl–Br": 3.34}, "neighbours": {"Na": "6 Br (2 at 3.00 and 4 at 3.01 Å) [NaBr₆ octahedron]", "Tl": "6 Br (4 at 3.34 and 2 at 3.35 Å) [TlBr₆ octahedron, angles 81 to 99°]", "Pu": "6 Br at 3.02 Å [PuBr₆ octahedron]", "Br1": "3 Na at 3.00 Å and 3 Tl at 3.35 Å", "Br2": "2 Na at 3.01 Å, 1 Pu at 3.02 Å and 2 Tl at 3.34 Å"}, "lowest_mixture_of_other_formulas": [{"formula": "Tl2PuBr5", "space_group": "Pnma", "share_of_atoms": 0.533, "formation_energy_eV_per_atom": -1.531, "structure_is_from": "Alexandria"}, {"formula": "NaBr", "space_group": "Fm-3m", "share_of_atoms": 0.4, "formation_energy_eV_per_atom": -1.807, "structure_is_from": "the Materials Project"}, {"formula": "Tl", "share_of_atoms": 0.067}], "energy_above_that_mixture_meV_per_atom": 64}, "notes_on_the_results": {"notes": ["Through its 6 Br, Na shares edges with 4 Na, 4 Tl and 2 Pu, and corners with 6 Tl. Through its 6 Br, Tl shares edges with 4 Na, 4 Tl and 2 Pu, and corners with 6 Na. Through its 6 Br, Pu shares edges with 6 Na and 6 Tl.", "The spins lie 8.7 Å or more apart and hardly couple, so they would be paramagnetic at all but the lowest temperatures.", "Occupations of the f shells' natural orbitals, out of 1 for each spin, with U = 1 eV on Pu: Pu, majority 1.00, 0.99 × 4, 0.93, 0.03 and minority 0.02, 0.01 × 5, 0.00. These 5f orbitals are found without spin–orbit coupling, which would mix them, so the real states are combinations of them.", "The electrons with a U may settle in several states, and this is the lowest that a search found in this cell.", "With spin–orbit coupling it has no gap, as the valence and conduction bands touch."]}, "run_times": {"relaxation_and_ground_state": ["The learned potential PET-OMat, first guess at the structure, which DFT may not use (15 atoms): 8 s on 4 vCPUs (Intel Xeon).", "r²SCAN+U single point, 4 runs (15 atoms, spin-polarised): from 18 s (50 k-points, light settings) to 84 s (25 k-points) on 4 vCPUs, summing to 2.4 min.", "r²SCAN+U single point, 7 runs (spin-polarised, light settings): from 10 s (15 atoms, 50 k-points) to 30 s (30 atoms, 32 k-points) on 16 vCPUs (AMD EPYC), summing to 1.8 min.", "r²SCAN+U search for the lowest filling of the orbitals, 2 runs (spin-polarised, light settings): 23 s (15 atoms, 9 k-points) and 26 s (30 atoms, 4 k-points) on 4 vCPUs (AMD EPYC).", "r²SCAN+U relaxation, 3 runs (spin-polarised): from 41 s (15 atoms, 6×6×6 k-mesh, 2 steps) to 3.7 min (30 atoms, 108 k-points, 2 steps) on 16 vCPUs (AMD EPYC), summing to 5.4 min.", "r²SCAN+U single point with band energies, 3 runs (30 atoms, spin-polarised): from 93 s (18 k-points, bands at 13 k-points) to 3.6 min (108 k-points, bands at 65 k-points) on 16 vCPUs, summing to 7.5 min.", "r²SCAN+U+SOC single point with band energies (30 atoms, 18 k-points, bands at 13 k-points): 7.1 min on 16 vCPUs (AMD EPYC).", "Together these used 6.0 vCPU-hours."]}}